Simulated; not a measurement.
{"formula": "Tl3In(AsO4)2", "space_group": "C2/m", "property": "Bader charges", "method": {"name": "r²SCAN, with Bader's analysis of the density", "program": "our DFT code", "known_error": "In our tests on over 100 crystals, our DFT code's and VASP's mean charges of an element differed by 0.01 e in the median, and by about 0.3 e at most, in perchlorates, where our DFT code's match a calculation with all the electrons."}, "notes": ["A Bader charge is not an oxidation state: in a salt it's usually smaller, and in an alloy it also counts how the atoms share the space.", "Our own script averages the atoms' charges, and gives any maximum of the density on a bond between two like atoms of a non-metal or metalloid to those atoms.", "The values leave out spin–orbit coupling.", "The remaining notes are on the crystal's structure and ground state.", "The gap in r²SCAN is typically 20 to 30% too narrow, by our tests.", "With spin–orbit coupling a gap in r²SCAN is usually too narrow, so it needn't be nearer the real one than the gap without."], "structure": {"cell": {"a": 9.388, "b": 5.774, "c": 8.405, "beta": 90.59}, "sites": [["Tl", "2a", 0, 0, 0], ["Tl", "4i", 0.3097, 0, 0.7932], ["In", "2c", 0, 0, 0.5], ["As", "4i", 0.3467, 0, 0.3153], ["O", "4i", 0.2294, 0, 0.4655], ["O", "4i", 0.2662, 0, 0.1369], ["O", "8j", 0.0426, 0.2634, 0.6779]], "relaxed_in": "r²SCAN", "starting_structure": "a calculated one, made by putting other elements into a structure from the Materials Project or the Crystallography Open Database and relaxing it with the learned potential PET-OMat"}, "values": {"mean_charges_e": {"Tl": 0.79, "In": 2.09, "As": 2.79, "O": -1.25}, "mean_basin_volumes_Å3": {"Tl": 27.1, "In": 11.7, "As": 7.6, "O": 15.0}}, "ground_state": {"method": "r²SCAN", "program": "our DFT code", "energy_above_hull_meV_per_atom": 16, "magnetic_order": "none"}, "run_times": {"this_property": ["Our DFT code, r²SCAN single point with Bader charges (14 atoms, 180 k-points): 36 s on 4 vCPUs (Intel Xeon)."]}}